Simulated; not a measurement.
{"formula": "K2SeCl4", "space_group": "I4/mmm", "property": "band gap", "method": {"name": "HSE06, without phonons or spin–orbit coupling, but for the values that name the coupling", "program": "dft", "known_error": "In our tests on 150 semiconductors to which it gave 1 to 4 eV, HSE06 missed the measured gap by 0.3 eV on average, and was up to about 1 eV too narrow in ionic ones."}, "notes": ["HSE06's band edges were sought on its k-mesh, at points where the ground state's bands lie at or near their edges, and where its own levels pointed to a narrower gap. So a place that symmetry doesn't fix is usually taken from those bands, and is only rough.", "Coordinates of k are in the reciprocal axes of the conventional cell."], "structure": {"cell": {"a": 7.069, "c": 8.042}, "sites": [["K", "4d", 0, 0.5, 0.25], ["Se", "2a", 0, 0, 0], ["Cl", "8h", 0.2457, 0.2457, 0]], "relaxed_in": "r²SCAN+rVV10", "starting_structure": "a calculated one from the Alexandria database"}, "values": {"band_gap_eV": 3.31, "gap_type": "indirect", "valence_top_at": "zone-boundary point k = (0.5, 0.5, 0.5)", "conduction_bottom_at": "near k = (0.52, 0, 0)", "least_direct_gap_eV": 3.38, "least_direct_gap_at": "near k = (0.57, 0, 0)", "band_gap_with_spin_orbit_eV": 3.31}, "ground_state": {"method": "r²SCAN+rVV10", "program": "dft", "energy_above_hull_meV_per_atom": 35, "band_gap_eV": 2.4, "magnetic_order": "none"}, "notes_on_the_results": {"notes": ["Spin–orbit coupling doesn't change the gap in r²SCAN on this structure, and so is taken not to change HSE06's."]}, "run_times": {"this_property": ["HSE06 single point with band energies (7 atoms, 75 k-points, bands at 7 k-points): 16 s on 16 vCPUs (AMD EPYC).", "r²SCAN single point, 2 runs (7 atoms): 4 s (75 k-points) and 8 s (192 k-points) on 4 vCPUs (Intel Xeon 6975P-C).", "r²SCAN single point with band energies, 2 runs (7 atoms, 75 k-points): 7 s (bands at 61 k-points) and 8 s (bands at 28 k-points) on 4 vCPUs (Intel Xeon 6975P-C).", "r²SCAN+SOC single point with band energies (7 atoms, 75 k-points, with a search for the band edges over many further k-points): 13 s on 16 vCPUs (Intel Xeon).", "Together these used 9.5 vCPU-minutes.", "Of these, the runs added for a study of the band edges with spin–orbit coupling (methods run: r²SCAN, r²SCAN+SOC) used 5.3 vCPU-minutes.", "A calculation may also rest on runs that weren't added for it."]}}